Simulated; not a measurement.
{"fragment": "cyclo[CH2CH2CH2CH2CH2CH]", "formula": "C6H11", "face": "hexagonal MoSi₂(10-11)", "about": "Part of a network of reactions for the thermal atomic layer deposition of MoSi2 on itself. The slab was cut from the crystal at rev-vdW-DF2's lattice (a = 4.612, c = 6.600 Å), and is 6.8 Å thick, with its lowest 45% of atoms held and Si outermost. In rev-vdW-DF2 it had the lowest surface energy, by only 0.7%, of 24 endings of 6 low-index faces that aren't polar, each in its smallest cell, at chemical potentials midway between those of the film's equilibria with its two neighbouring solids. In rev-vdW-DF2's tests of this slab with Cl, CO and an adatom, a finer k-mesh than the energies' moved an energy of adsorption by up to 0.02 eV (1.5%), a wider cell (where the site was the same) by 0.02 eV (1.3%), and more held layers by 0.03 eV (2.0%), where the percentages are of those energies' mean size. The solid MoSi2 of a cycle's reactions is the usual form, against which this one's static energy is +0.028 eV an atom in rev-vdW-DF2. The film is taken to be this form of the crystal, though it may grow in another, or be amorphous.", "method": "Plane-wave PAW DFT. rev-vdW-DF2 made the structures and vibrations, from starts that learned potentials proposed, and r²SCAN+rVV10, optB88-vdW and RPBE are single points on those structures. optB88-vdW is close kin to rev-vdW-DF2, so their agreement shows little, and RPBE has no dispersion, so it binds large fragments too weakly. A star marks what is adsorbed. Each fragment is alone in its cell on a clean face, where a film that grows is crowded and rough. Energies are electronic, with no zero-point energy unless they say so. The slab is Mo18Si42, with its lowest 27 atoms held, in a cell of 1.07 nm² by 25 Å, with a dipole correction. Its k-mesh is 2×2 shifted for structures and 3×3 for energies, which are extrapolated from a Gaussian smearing of 0.2 eV. Each energy had a search for lower electronic states. rev-vdW-DF2's also tested for a magnet, and the other methods have spin only where it found one. Free molecules and solids were relaxed in rev-vdW-DF2 too, in cells and meshes of their own, and each method has one cutoff for them and the slab. Atoms count as bonded within 1.22 times the sum of their covalent radii plus 0.1 Å, and hollows of different stacking aren't told apart. Wavenumbers are with the slab held still, so by the reduced mass the stretch of a bond to one of its atoms is too low, by up to about half where that atom is much the lighter.", "search": "The learned potential PET-MAD relaxed 112 starts, which were made by docking it at random sites. It then tried 96 changes to the lowest. Another learned potential relaxed 144 more starts. DFT relaxed 5 of the proposed structures.", "known_errors": ["Against 9 binding energies of H, O and small molecules on Ru, Rh and Ir, derived from measurements, the mean absolute error was 0.33 eV (29% of the mean size) in rev-vdW-DF2, 0.49 (43%) in r²SCAN+rVV10, 0.33 (29%) in optB88-vdW and 0.29 (25%) in RPBE. In rev-vdW-DF2, all of them were too strong. RPBE's error is mostly that of NH₃ and two alkanes, which it binds too weakly or not at all. In rev-vdW-DF2, 7 differences between them of over 0.2 eV (0.61 on average) were 25% off, and 100% had the right sign. So rev-vdW-DF2 missed our pass mark (0.2 eV and 25%, with differences under 50% off and 85% right in sign). Trends between faces are barely tested. No measured case had a halogen, a precursor or a large ligand, or was on Mo or a compound.", "A random 75 early fragments were searched again, about three times as hard and from another seed. In rev-vdW-DF2 that found a state over 0.1 eV lower (3% of a mean formation energy) in 6 of them, by at most 0.8 eV. The larger ones among them had had about 50 to 65 starts on PET-MAD, where later ones have 112."], "first_starts_that_became_something_else_on_PET-MAD": {"cyclo[CH2CH2CH2CH2CHCH]* + H*": 1}, "formation_energy_eV": {"reaction": "6 CH4(g) → cyclo[CH2CH2CH2CH2CH2CH]* + 6.5 H2(g)", "rev-vdW-DF2": 3.51, "r²SCAN+rVV10": 3.99, "optB88-vdW": 3.46, "RPBE": 5.36, "range": "1.90 eV, 47% of their mean size (0.53 eV without RPBE)", "signs": "agree"}, "in_rev-vdW-DF2": {"bonded": "C to 1 Si", "bonds_to_the_slab_Å": {"C1–Si(s)": [1.94]}, "own_bonds_Å": {"C1–C3": 1.54, "C3–C6": 1.53, "C6–C9": 1.53, "C9–C12": 1.53, "C1–C15": 1.54, "C12–C15": 1.53}, "bader_charge_e": -0.59, "bader_charges_e": {"C1": -0.63, "C3": 0.04, "C6": 0.04, "C9": 0.05, "C12": 0.04, "C15": 0.04}, "work_function_eV": {"clean": 5.07, "with_it": 4.54}, "largest_move_of_a_slab_atom_Å": 0.42, "structure_Å": "C1 0.00 0.00 1.85; H2 0.26 -1.08 1.83; C3 1.08 0.75 2.65; H4 1.21 0.22 3.61; H5 2.05 0.71 2.14; C6 0.69 2.20 2.95; H7 0.64 2.78 2.00; H8 1.48 2.68 3.55; C9 -0.66 2.29 3.65; H10 -0.58 1.81 4.65; H11 -0.94 3.34 3.83; C12 -1.76 1.58 2.84; H13 -1.93 2.14 1.91; H14 -2.72 1.60 3.39; C15 -1.38 0.14 2.52; H16 -1.35 -0.45 3.46; H17 -2.17 -0.33 1.89; Si(s) -0.03 0.52 -0.01"}, "run_times": ["a search for a fragment's poses with the learned potential PET-MAD (77 atoms): 449 s on 16 vCPUs (Intel Xeon).", "relaxations with a learned potential, and not DFT (77 atoms): 22 s on one shared H100.", "rev-vdW-DF2 relaxation of a slab, 6 runs (60 to 77 atoms): 35 to 724 s each on 16 vCPUs (AMD EPYC, Intel Xeon).", "rev-vdW-DF2 single point on a slab, with a search for lower electronic states, 3 runs (60 to 77 atoms): 21 to 200 s each on 16 vCPUs (AMD EPYC, Intel Xeon).", "r²SCAN+rVV10 single point on a slab, with a search for lower electronic states, 2 runs (60 to 77 atoms): 80 to 94 s each on 16 vCPUs (AMD EPYC, Intel Xeon).", "optB88-vdW single point on a slab, with a search for lower electronic states, 2 runs (60 to 77 atoms): 38 to 111 s each on 16 vCPUs (Intel Xeon).", "RPBE single point on a slab, with a search for lower electronic states, 2 runs (60 to 77 atoms): 32 to 33 s each on 16 vCPUs (Intel Xeon).", "rev-vdW-DF2 force constants of an adsorbate by finite differences in the DFT code, 3 runs (77 atoms): 289 to 406 s each on 16 vCPUs (AMD EPYC)."]}